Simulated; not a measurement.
{"material": "amorphous SiO₂/largely crystalline HfO₂ with an oxide layer of 75% Te and 25% Dy", "family": "dipole layers between amorphous silica and largely crystalline hafnia", "design": {"dopant": "Te", "codopant": "Dy", "share": 25}, "added_cations_1e14_per_cm2": {"Dy": 1.81, "Te": 5.44}, "method": "Learned potentials made this structure. NEP89 quenched the two films, and PET-MAD relaxed them, and then, with every mass set to 25 u, melted the middle of the stack at 5000 K, held it at 3200 K for 4.5 ps, cooled it to 1400 K in 9 ps and then to 100 K, and relaxed it. r²SCAN in our DFT code at 500 eV (PAW, Γ point, dipole correction) then relaxed it for up to 12 steps, towards 0.12 eV/Å. Atoms tagged 0 stayed where the potentials put them, and those tagged 2 moved as one body. The undoped stacks' and crystalline oxides' values were calculated beforehand in our DFT code, with the same PAW files. A threshold shift is the vacuum step of a blank, which is the same stack with a layer of HfO₂, less this stack's. The learned potential is poor for open 4f shells, so it melted Y in place of Dy, and only the DFT relaxation tells the two apart. There Dy is trivalent, with its 4f electrons held in the core, so their levels are left out of the gap.", "check_against_measurements": "This method missed its check: for six elements, differences between mean shifts were 0.32 V off, where 0.25 was allowed and predicting no change gives 0.44. That supports a large change's direction, and not its size. The other quantities are unchecked. Measured with Dy alone, in other stacks: about −0.25 V from a 1 nm cap, of which an unknown share reached the interface (Van Elshocht et al., Journal of Vacuum Science and Technology B 27, 209, 2009). No measured shift was compared for Te.", "limits": "There is no silicon channel, gate metal or fixed charge, and the layer was put at the interface by hand. The potentials have no explicit long-range electrostatics. PET-MAD's energies favour large dipoles more than r²SCAN's do, so it probably exaggerates differences between layers. The slab's free faces can set its gap. The melt's height is fixed by an assumed volume for each oxide, which the added thickness mostly repeats.", "note": "This is one small glass. Its step scatters from glass to glass by 0.6 to 1.2 V, depending on the layer, so only the mean of many is a prediction. A state's shares are as our DFT code divides it among the atoms, and another division would give other shares.", "caution": "Some of these results are doubtful; see the notes after them.", "zero_of_the_shifts": "The blank only adds HfO₂ to HfO₂, which should shift nothing, yet its vacuum step lies 0.26 ± 0.05 V from that of the stack with no layer, for an unknown cause. So the zero of these shifts is unsure by about that much, and those from the blank were mostly more negative than the measured ones.", "threshold_shift_of_all_cells_V": {"mean": -0.775, "standard_error": 0.076, "cells": 127, "mean_from_the_stack_with_no_layer": -0.503}, "r2SCAN": {"vacuum_step_hafnia_less_silica_eV": -1.611, "slab_gap_eV": 3.264, "highest_filled_state_shares": {"O": 0.96, "Si": 0.0, "Hf": 0.04, "Te": 0.0, "Dy": 0.0}, "lowest_empty_state_shares": {"O": 0.44, "Si": 0.01, "Hf": 0.05, "Te": 0.49, "Dy": 0.0}, "threshold_shift_V": 0.027, "largest_force_left_eV_per_angstrom": 0.057, "dopants": {"Dy": {"effective_coordination_number": 6.08, "oxygen_bond_angstrom": 2.298, "share_of_its_oxygens_on_Si": 0.17, "share_of_its_oxygens_on_Hf": 0.83}, "Te": {"effective_coordination_number": 3.23, "oxygen_bond_angstrom": 1.916, "share_of_its_oxygens_on_Si": 0.24, "share_of_its_oxygens_on_Hf": 0.76}}, "Si_O_Si_bridges": 43, "oxygens_on_one_Si": 11, "O_O_bonds": 0}, "structure_from_the_learned_potentials": {"cell_angstrom": [10.5, 10.5, 30.0], "elements": "O O Si O O O O Si O O O Si O O O Si O Si Si O O O O O O O Si O Si Si O O O Si O O Si O Si O Si O O O O Si O O Si O Si O O O O Si O O Si O O Si Si O O Si Si O Si Si O O O Hf O Hf O Hf Hf Hf Hf Hf O O O O O Hf O O O O O O O Hf O Hf O Hf O Hf O O Hf O Hf O Hf O O O Hf O O O O Hf O O O O O Hf O Hf Hf O O O Hf O Hf O O O O Hf O Hf O O O O Te Te O O O O O O O O Te Dy O O O O O O Te Te Dy O Te", "tags": "01110110011110011111010011011001010100000110011000001100011110110000110111122212122222121112121122212221112212111122212212121121121111112222212111111111111111111111111", "positions_angstrom": [[8.967, 6.445, 8.305], [10.271, 0.552, 13.331], [2.444, 3.05, 11.786], [5.039, 6.864, 9.79], [9.405, 0.626, 8.191], [2.891, 9.241, 16.221], [9.254, 4.929, 10.435], [9.169, 3.607, 6.436], [5.308, 5.463, 5.478], [9.359, 3.7, 13.145], [7.702, 1.075, 12.953], [7.891, 7.305, 11.923], [3.693, 7.942, 11.795], [7.286, 8.563, 8.069], [1.901, 3.538, 7.718], [0.8, 0.422, 12.114], [8.145, 0.164, 10.444], [2.041, 4.373, 9.106], [9.514, 10.397, 9.628], [2.781, 9.499, 9.808], [4.008, 9.13, 7.558], [3.632, 4.729, 9.261], [6.119, 5.39, 7.91], [0.86, 5.498, 8.979], [6.207, 1.739, 10.881], [8.534, 8.723, 12.469], [3.455, 10.267, 8.554], [2.483, 6.94, 17.622], [3.133, 9.396, 11.388], [6.698, 5.622, 6.358], [3.082, 10.198, 5.396], [0.208, 0.375, 10.6], [2.336, 0.606, 7.73], [7.699, 1.431, 11.347], [7.866, 4.524, 6.011], [1.726, 1.714, 12.255], [9.377, 0.523, 6.564], [7.292, 7.122, 6.003], [1.704, 3.716, 6.116], [3.676, 7.601, 5.262], [1.979, 0.696, 6.135], [1.801, 9.639, 12.265], [6.26, 7.568, 12.115], [3.804, 6.419, 7.442], [4.608, 0.813, 9.076], [5.752, 4.798, 12.996], [6.92, 4.167, 12.112], [8.884, 2.026, 6.112], [8.414, 7.812, 8.98], [9.402, 3.874, 8.022], [4.685, 5.792, 8.633], [0.396, 0.261, 5.987], [1.657, 3.644, 10.498], [4.86, 3.751, 13.942], [2.661, 4.949, 5.553], [9.754, 5.168, 8.926], [0.123, 4.007, 5.754], [2.343, 4.031, 13.102], [8.547, 4.239, 11.738], [4.658, 5.482, 11.971], [7.836, 7.275, 10.343], [7.172, 8.71, 6.435], [2.058, 8.508, 17.448], [3.877, 2.588, 11.175], [8.358, 9.813, 6.066], [4.127, 9.036, 5.941], [3.829, 6.07, 5.859], [2.122, 2.226, 5.559], [4.92, 6.976, 11.397], [4.712, 1.298, 10.667], [5.762, 9.239, 5.769], [9.643, 8.817, 9.292], [1.321, 1.657, 19.68], [6.635, 6.584, 15.822], [4.106, 6.382, 19.479], [3.761, 9.375, 23.203], [0.26, 5.494, 24.683], [2.008, 1.538, 24.306], [5.356, 5.509, 20.594], [7.257, 4.131, 23.213], [5.253, 2.477, 20.59], [2.01, 6.791, 24.311], [9.0, 5.541, 22.731], [7.262, 7.939, 24.738], [8.997, 0.29, 22.72], [0.259, 7.936, 24.733], [3.86, 9.424, 21.033], [0.259, 4.128, 23.208], [0.211, 3.879, 21.079], [5.711, 0.829, 19.608], [10.256, 0.023, 18.463], [5.512, 8.26, 22.922], [7.763, 0.064, 18.093], [2.008, 5.54, 22.727], [0.4, 9.634, 21.065], [3.699, 5.228, 17.894], [7.257, 2.686, 24.735], [7.259, 9.377, 23.203], [9.006, 3.014, 22.919], [7.844, 6.836, 18.877], [9.008, 8.261, 22.919], [0.258, 9.376, 23.204], [7.254, 0.244, 24.677], [7.405, 7.929, 17.322], [8.674, 4.163, 17.132], [2.849, 4.037, 16.152], [9.005, 1.54, 24.305], [5.507, 3.014, 22.921], [2.038, 3.357, 20.489], [5.51, 5.543, 22.729], [1.969, 4.543, 18.909], [6.979, 3.997, 21.035], [8.883, 3.378, 20.297], [7.351, 9.502, 20.975], [3.761, 0.241, 24.676], [2.011, 3.011, 22.916], [0.259, 2.684, 24.728], [9.153, 10.084, 20.193], [5.506, 0.291, 22.717], [3.76, 7.935, 24.733], [6.433, 7.21, 20.208], [2.009, 8.261, 22.919], [7.998, 0.015, 15.154], [5.511, 6.79, 24.316], [10.096, 5.605, 16.7], [9.135, 1.692, 14.471], [5.507, 1.537, 24.306], [9.392, 8.031, 19.187], [8.842, 1.486, 20.411], [0.251, 0.243, 24.676], [5.583, 9.314, 20.075], [4.989, 8.984, 18.157], [2.154, 10.472, 20.497], [7.455, 2.966, 18.686], [7.809, 2.436, 16.189], [3.451, 1.729, 20.797], [7.256, 5.494, 24.693], [9.008, 6.791, 24.315], [3.756, 2.683, 24.735], [3.759, 4.127, 23.21], [2.006, 0.288, 22.723], [10.132, 0.846, 16.074], [3.759, 5.493, 24.685], [3.858, 4.174, 21.199], [9.865, 5.072, 14.503], [6.778, 1.581, 17.616], [9.083, 5.166, 19.138], [4.966, 3.885, 19.1], [4.783, 5.801, 16.34], [8.119, 5.084, 15.241], [4.297, 0.021, 11.616], [7.118, 5.432, 17.528], [8.634, 2.689, 11.074], [2.269, 9.439, 18.765], [3.407, 4.89, 14.583], [0.481, 6.311, 18.439], [7.958, 7.991, 14.856], [6.08, 5.959, 14.028], [5.376, 8.346, 15.374], [0.541, 8.298, 16.992], [8.598, 5.982, 12.528], [10.066, 3.392, 15.453], [0.601, 1.503, 17.638], [7.245, 9.435, 13.755], [9.1, 9.274, 16.736], [9.969, 2.915, 18.251], [4.724, 9.671, 16.444]]}, "structure_after_r2SCAN": {"cell_angstrom": [10.5, 10.5, 30.0], "elements": "O O Si O O O O Si O O O Si O O O Si O Si Si O O O O O O O Si O Si Si O O O Si O O Si O Si O Si O O O O Si O O Si O Si O O O O Si O O Si O O Si Si O O Si Si O Si Si O O O Hf O Hf O Hf Hf Hf Hf Hf O O O O O Hf O O O O O O O Hf O Hf O Hf O Hf O O Hf O Hf O Hf O O O Hf O O O O Hf O O O O O Hf O Hf Hf O O O Hf O Hf O O O O Hf O Hf O O O O Te Te O O O O O O O O Te Dy O O O O O O Te Te Dy O Te", "tags": "01110110011110011111010011011001010100000110011000001100011110110000110111122212122222121112121122212221112212111122212212121121121111112222212111111111111111111111111", "positions_angstrom": [[8.967, 6.445, 8.305], [10.271, 0.5, 13.309], [2.439, 3.007, 11.769], [5.044, 6.847, 9.805], [9.405, 0.626, 8.191], [2.781, 9.043, 16.283], [9.24, 4.89, 10.429], [9.169, 3.607, 6.436], [5.308, 5.463, 5.478], [9.326, 3.636, 13.157], [7.66, 1.018, 12.986], [7.881, 7.235, 11.93], [3.698, 7.915, 11.807], [7.286, 8.563, 8.069], [1.901, 3.538, 7.718], [0.806, 0.379, 12.092], [8.167, 0.114, 10.483], [2.037, 4.367, 9.104], [9.516, 10.386, 9.621], [2.79, 9.48, 9.803], [4.008, 9.13, 7.558], [3.624, 4.736, 9.264], [6.119, 5.39, 7.91], [0.86, 5.498, 8.979], [6.212, 1.686, 10.899], [8.486, 8.638, 12.56], [3.455, 10.267, 8.554], [2.4, 6.687, 17.618], [3.133, 9.364, 11.38], [6.698, 5.622, 6.358], [3.082, 10.198, 5.396], [0.225, 0.355, 10.578], [2.336, 0.606, 7.73], [7.696, 1.378, 11.382], [7.866, 4.524, 6.011], [1.743, 1.659, 12.238], [9.377, 0.523, 6.564], [7.292, 7.122, 6.003], [1.704, 3.716, 6.116], [3.676, 7.601, 5.262], [1.979, 0.696, 6.135], [1.795, 9.589, 12.254], [6.251, 7.464, 12.142], [3.804, 6.419, 7.442], [4.608, 0.813, 9.076], [5.707, 4.706, 12.974], [6.896, 4.129, 12.084], [8.884, 2.026, 6.112], [8.414, 7.812, 8.98], [9.402, 3.874, 8.022], [4.685, 5.792, 8.633], [0.396, 0.261, 5.987], [1.657, 3.615, 10.487], [4.824, 3.637, 13.91], [2.661, 4.949, 5.553], [9.754, 5.168, 8.926], [0.123, 4.007, 5.754], [2.323, 3.969, 13.095], [8.534, 4.192, 11.733], [4.616, 5.425, 11.97], [7.844, 7.294, 10.354], [7.172, 8.71, 6.435], [1.965, 8.262, 17.484], [3.884, 2.565, 11.173], [8.358, 9.813, 6.066], [4.127, 9.036, 5.941], [3.829, 6.07, 5.859], [2.122, 2.226, 5.559], [4.896, 6.918, 11.408], [4.714, 1.271, 10.669], [5.762, 9.239, 5.769], [9.651, 8.807, 9.28], [1.268, 1.419, 19.685], [6.544, 6.384, 15.868], [4.031, 6.101, 19.464], [3.644, 9.13, 23.241], [0.142, 5.249, 24.72], [1.891, 1.294, 24.344], [5.259, 5.24, 20.612], [7.139, 3.886, 23.251], [5.138, 2.213, 20.643], [1.892, 6.546, 24.349], [8.882, 5.297, 22.769], [7.144, 7.694, 24.775], [8.88, 0.046, 22.757], [0.142, 7.692, 24.771], [3.749, 9.179, 21.078], [0.141, 3.883, 23.246], [0.116, 3.634, 21.118], [5.616, 0.595, 19.66], [10.168, -0.187, 18.493], [5.394, 8.016, 22.96], [7.669, -0.106, 18.091], [1.89, 5.296, 22.765], [0.283, 9.414, 21.11], [3.587, 4.952, 17.902], [7.139, 2.441, 24.773], [7.141, 9.132, 23.241], [8.888, 2.77, 22.957], [7.752, 6.627, 18.923], [8.891, 8.016, 22.957], [0.14, 9.131, 23.242], [7.136, -0.001, 24.715], [7.327, 7.721, 17.372], [8.61, 3.96, 17.172], [2.776, 3.816, 16.099], [8.887, 1.296, 24.343], [5.39, 2.77, 22.959], [1.938, 3.12, 20.522], [5.393, 5.298, 22.767], [1.867, 4.3, 18.941], [6.86, 3.741, 21.074], [8.782, 3.156, 20.334], [7.243, 9.27, 21.002], [3.643, -0.004, 24.714], [1.893, 2.767, 22.954], [0.142, 2.44, 24.766], [9.048, 9.859, 20.223], [5.389, 0.047, 22.755], [3.642, 7.691, 24.771], [6.317, 6.963, 20.238], [1.892, 8.017, 22.957], [8.001, -0.164, 15.141], [5.393, 6.545, 24.353], [10.032, 5.392, 16.785], [9.089, 1.532, 14.478], [5.389, 1.292, 24.344], [9.281, 7.835, 19.247], [8.766, 1.268, 20.444], [0.133, -0.001, 24.714], [5.468, 9.08, 20.115], [4.889, 8.797, 18.2], [2.044, 10.225, 20.534], [7.391, 2.764, 18.71], [7.724, 2.253, 16.217], [3.346, 1.482, 20.88], [7.138, 5.25, 24.731], [8.89, 6.547, 24.353], [3.638, 2.439, 24.773], [3.642, 3.883, 23.248], [1.888, 0.044, 22.761], [10.062, 0.653, 16.106], [3.641, 5.249, 24.723], [3.738, 3.95, 21.233], [9.814, 4.923, 14.556], [6.688, 1.409, 17.624], [8.996, 4.954, 19.194], [4.838, 3.586, 19.118], [4.726, 5.508, 16.359], [8.07, 4.937, 15.281], [4.288, -0.005, 11.619], [7.042, 5.221, 17.573], [8.632, 2.635, 11.095], [2.159, 9.158, 18.829], [3.384, 4.753, 14.6], [0.393, 6.117, 18.523], [7.834, 7.839, 14.906], [6.027, 5.834, 14.047], [5.226, 8.083, 15.458], [0.435, 8.06, 17.067], [8.586, 5.912, 12.529], [9.99, 3.23, 15.468], [0.52, 1.282, 17.664], [7.167, 9.269, 13.814], [9.013, 9.083, 16.782], [9.896, 2.688, 18.277], [4.612, 9.453, 16.479]]}, "notes_on_the_results": {"known_limit": "Where our DFT code holds a lanthanide's 4f shell in the core, it uses pslibrary's PAW files with an added f projector. That projector was set by agreement with VASP, so a repeat in VASP isn't wholly independent. "}, "run_times": ["melt and quench of 2 cells with the learned potential PET-MAD, 64 runs (167 atoms): 2,079 to 9,464 s each on 4 vCPUs (AMD EPYC, Intel Xeon).", "r²SCAN relaxation in our DFT code, 127 runs (167 atoms): 166 to 764 s each on 16 vCPUs (AMD EPYC, Intel Xeon).", "HSE06 single point in our DFT code, 4 runs (167 atoms): 463 to 773 s each on 16 vCPUs (AMD EPYC)."]}